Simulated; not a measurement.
{"formula": "C8H4Cu2IN5", "space_group": "C2/c", "property": "spin–orbit splittings at the band edges", "method": {"name": "r²SCAN with spin–orbit coupling", "program": "dft", "known_error": "In our tests on 11 semiconductors with no atom heavier than tellurium, r²SCAN's split-off energies were typically 5% under the measured ones (in Carrier and Wei, arXiv:cond-mat/0403409), while its gaps are usually too narrow, and its spin splittings have had only one test against measurement (Sakano et al., arXiv:1205.3005)."}, "notes": ["The bands, and so the gap, were made self-consistent with spin–orbit coupling, with no atom moved.", "The crystal has an inversion, which with time reversal keeps every level twofold, so no band's spins are split.", "Coordinates of k are in the reciprocal axes of the conventional cell.", "The remaining notes are on the crystal's structure and ground state.", "r²SCAN binds monovalent Cu in halides too weakly against divalent Cu and the metal, by 0.3 to 0.5 eV for each Cu atom in our tests against measurement. So it makes the real CuCl, CuBr and CuI unstable, and halides with less Cu too stable.", "r²SCAN+rVV10 puts Cu's and Ag's filled d levels too high, so such a compound's gap is typically 0.6 to 1.1 eV too narrow, and can close."], "caution": "The crystal's structure or ground state is in some doubt; see the notes after the results.", "structure": {"cell": {"a": 20.699, "b": 8.647, "c": 11.743, "beta": 110.87}, "sites": [["Cu", "8f", 0.1543, -0.003, 0.2318], ["Cu", "8f", 0.2488, 0.3317, 0.4077], ["C", "8f", 0.0182, 0.1441, 0.5848], ["C", "8f", 0.0405, 0.2411, 0.9595], ["C", "8f", 0.0512, 0.3402, 0.0591], ["C", "8f", 0.0877, 0.2362, 0.8991], ["C", "8f", 0.1092, 0.4343, 0.0958], ["C", "8f", 0.1458, 0.331, 0.937], ["C", "8f", 0.1562, 0.4305, 0.0359], ["C", "8f", 0.1932, 0.3275, 0.8704], ["N", "8f", 0.0656, 0.064, 0.6276], ["N", "8f", 0.1954, 0.2155, 0.7927], ["N", "8f", 0.2307, 0.1075, 0.2045], ["N", "8f", 0.2387, 0.4391, 0.8727], ["N", "8f", 0.2423, 0.2605, 0.7457], ["H", "8f", 0.0145, 0.342, 0.1057], ["H", "8f", 0.0786, 0.1587, 0.823], ["H", "8f", 0.1181, 0.5108, 0.1729], ["H", "8f", 0.2016, 0.504, 0.0661], ["I", "8f", 0.1364, 0.1875, 0.3998]], "relaxed_in": "r²SCAN+rVV10", "starting_structure": "a measured one from the Crystallography Open Database"}, "values": {"r²SCAN_gap_without_the_coupling_eV": 1.53, "r²SCAN_gap_with_the_coupling_eV": 1.51, "valence_top_at": "near k = (0.25, 0, 0.38)", "conduction_bottom_at": "zone-boundary point k = (1, 0, 0)", "valence_spin_splitting_meV": 0, "valence_spin_splitting_coefficient_α_eV_Å": 0, "conduction_spin_splitting_meV": 0, "conduction_spin_splitting_coefficient_α_eV_Å": 0}, "ground_state": {"method": "r²SCAN+rVV10", "program": "dft", "energy_above_hull_meV_per_atom": 275, "magnetic_order": "none"}, "notes_on_the_results": {"notes": ["Without the coupling, neither edge is a threefold level that lies clear of the other bands, so no split-off energy is given.", "The remaining notes are on the crystal's structure and ground state.", "Its volume ends 5% smaller than in the measured structure from which it began."]}, "run_times": {"this_property": ["r²SCAN single point, 2 runs (80 atoms): 10 s (12 k-points) and 41 s (50 k-points) on 16 vCPUs.", "r²SCAN single point with band energies, 2 runs (80 atoms, 12 k-points): 39 s (bands at 42 k-points) and 78 s (bands at 48 k-points) on 16 vCPUs (Intel Xeon).", "r²SCAN+SOC single point with band energies (80 atoms, 12 k-points, with a search for the band edges over many further k-points): 69 s on 16 vCPUs (Intel Xeon).", "Together these used 63 vCPU-minutes."]}}